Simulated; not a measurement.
{"formula": "PbTaSe2", "space_group": "P-6m2", "property": "formation and cohesive energy", "units": {"formation energy": "eV per atom", "cohesive energy": "eV per atom"}, "notes": ["The measured volume is a single paper's, mostly at room temperature, and other papers' can differ from it by 1 or 2%.", "These energies are for 0 K, without zero-point motion, and without spin–orbit coupling unless their method names it.", "The starting structure is a measured one from the Crystallography Open Database, with 4 atoms in the primitive cell.", "Each ground state has the lowest of a few collinear magnetic orders, which needn't be the real crystal's.", "A method without structure_from relaxed the crystal itself. Its time sums all of its runs on this crystal, with any search of magnetic orders. A method with structure_from starts from that ground state, whose runs its time leaves out, and so does one with relaxed_again_from, which then relaxes the crystal by its own method. Runs on elements and free atoms, which many crystals share, are mostly left out too. Machines differ, so like runs' times can differ severalfold. K-points are counted before symmetry."], "calculated": {"the local density approximation": [{"method": "LDA", "program": "our DFT code", "notes": ["Its PAW files were made for PBE, and in tests two programs' LDA formation energies typically differed by 0.01 eV per atom, and by 0.02 in oxides."], "values": {"formation energy": -0.697}, "volume_above_measured_percent": -3.5, "magnetic_order": "none", "vCPU_hours": 0.074, "longest_run": "Our DFT code, LDA relaxation (4 atoms, 2,800 k-points, 6 steps): 25 s on 4 vCPUs (AMD EPYC)"}], "GGAs": [{"method": "AM05", "program": "VASP 6.6.1", "values": {"formation energy": -0.668}, "volume_above_measured_percent": -0.7, "magnetic_order": "none"}, {"method": "BLYP", "program": "our DFT code", "values": {"formation energy": -0.638}, "volume_above_measured_percent": 11.7, "magnetic_order": "none", "vCPU_hours": 0.15, "longest_run": "Our DFT code, BLYP relaxation (4 atoms, 2,527 k-points, 5 steps): 20 s on 4 vCPUs (AMD EPYC)"}, {"method": "PBE", "program": "our DFT code", "values": {"formation energy": -0.66}, "volume_above_measured_percent": 4.1, "magnetic_order": "none", "vCPU_hours": 0.087, "longest_run": "Our DFT code, PBE relaxation (4 atoms, 2,527 k-points, 5 steps): 22 s on 4 vCPUs (AMD EPYC)"}, {"method": "PBEsol", "program": "our DFT code", "values": {"formation energy": -0.687}, "volume_above_measured_percent": -1.1, "magnetic_order": "none", "vCPU_hours": 0.08, "longest_run": "Our DFT code, PBEsol relaxation (4 atoms, 2,527 k-points, 4 steps): 18 s on 4 vCPUs (AMD EPYC)"}, {"method": "revPBE", "program": "our DFT code", "values": {"formation energy": -0.609}, "volume_above_measured_percent": 6.5, "magnetic_order": "none", "vCPU_hours": 0.16, "longest_run": "Our DFT code, revPBE relaxation (4 atoms, 2,527 k-points, 5 steps): 23 s on 4 vCPUs (AMD EPYC)"}, {"method": "RPBE", "program": "our DFT code", "values": {"formation energy": -0.595}, "volume_above_measured_percent": 7.5, "magnetic_order": "none", "vCPU_hours": 0.15, "longest_run": "Our DFT code, RPBE relaxation (4 atoms, 2,527 k-points, 5 steps): 23 s on 4 vCPUs (AMD EPYC)"}], "GGAs with dispersion forces": [{"method": "BEEF-vdW", "program": "VASP 6.6.1", "values": {"formation energy": -0.623}, "volume_above_measured_percent": 5.8, "magnetic_order": "none"}, {"method": "optB86b-vdW", "program": "VASP 6.6.1", "values": {"formation energy": -0.663}, "volume_above_measured_percent": 1.5, "magnetic_order": "none"}, {"method": "optB88-vdW", "program": "VASP 6.6.1", "values": {"formation energy": -0.671}, "volume_above_measured_percent": 3.7, "magnetic_order": "none"}, {"method": "PBE+D3", "program": "our DFT code", "values": {"formation energy": -0.67}, "volume_above_measured_percent": -0.6, "magnetic_order": "none", "vCPU_hours": 0.081, "longest_run": "Our DFT code, PBE+D3 relaxation (4 atoms, 2,527 k-points, 4 steps): 18 s on 4 vCPUs (AMD EPYC)"}, {"method": "rev-vdW-DF2", "program": "VASP 6.6.1", "values": {"formation energy": -0.664}, "volume_above_measured_percent": 1.8, "magnetic_order": "none"}, {"method": "revPBE+D3", "program": "our DFT code", "values": {"formation energy": -0.675}, "volume_above_measured_percent": -2.3, "magnetic_order": "none", "vCPU_hours": 0.092, "longest_run": "Our DFT code, revPBE+D3 relaxation (4 atoms, 2,800 k-points, 6 steps): 24 s on 4 vCPUs (AMD EPYC)"}, {"method": "rVV10", "program": "VASP 6.6.1", "values": {"formation energy": -0.594}, "volume_above_measured_percent": 6.3, "magnetic_order": "none"}, {"method": "vdW-DF-cx", "program": "VASP 6.6.1", "values": {"formation energy": -0.665}, "volume_above_measured_percent": -0.3, "magnetic_order": "none"}, {"method": "vdW-DF2", "program": "VASP 6.6.1", "values": {"formation energy": -0.599}, "volume_above_measured_percent": 14.5, "magnetic_order": "none"}, {"method": "vdW-DF3-opt2", "program": "VASP 6.6.1", "values": {"formation energy": -0.667}, "volume_above_measured_percent": 1.3, "magnetic_order": "none"}], "meta-GGAs": [{"method": "LAK", "program": "VASP 6.6.1", "values": {"formation energy": -0.71}, "volume_above_measured_percent": 8.4, "magnetic_order": "none"}, {"method": "MS2", "program": "VASP 6.6.1", "values": {"formation energy": -0.666}, "volume_above_measured_percent": -0.2, "magnetic_order": "none"}, {"method": "OFR2", "program": "VASP 6.6.1", "notes": ["In our tests this functional took one or more elements, which it isn't run on, to energies that seem too low by over 0.1 eV per atom. A compound could do the same."], "values": {"formation energy": -0.722}, "volume_above_measured_percent": -0.7, "magnetic_order": "none"}, {"method": "revTPSS", "program": "VASP 6.6.1", "notes": ["In our tests this functional took one or more elements, which it isn't run on, to energies that seem too low by over 0.1 eV per atom. A compound could do the same."], "values": {"formation energy": -0.672}, "volume_above_measured_percent": 0.1, "magnetic_order": "none"}, {"method": "r²SCAN", "program": "our DFT code", "values": {"formation energy": -0.766, "cohesive energy": 4.72}, "volume_above_measured_percent": 2.3, "magnetic_order": "none", "vCPU_hours": 0.2, "longest_run": "Our DFT code, r²SCAN single point with density of states (4 atoms, 1,734 k-points): 22 s on 4 vCPUs (AMD EPYC)"}, {"method": "r²SCAN", "program": "VASP 6.6.1", "values": {"formation energy": -0.765, "cohesive energy": 4.71}, "volume_above_measured_percent": 2.3, "magnetic_order": "none"}, {"method": "r²SCAN+D3", "program": "our DFT code", "values": {"formation energy": -0.771}, "volume_above_measured_percent": 0.3, "magnetic_order": "none", "vCPU_hours": 0.16, "longest_run": "Our DFT code, r²SCAN+D3 relaxation (4 atoms, 2,527 k-points, 4 steps): 18 s on 16 vCPUs (AMD EPYC)"}, {"method": "r²SCAN+D4", "program": "our DFT code", "values": {"formation energy": -0.775}, "volume_above_measured_percent": 1.2, "magnetic_order": "none", "vCPU_hours": 0.11, "longest_run": "Our DFT code, r²SCAN+D4 single point with band energies (4 atoms, 720 k-points, bands at 184 k-points): 16 s on 4 vCPUs (AMD EPYC)"}, {"method": "r²SCAN+rVV10", "program": "our DFT code", "values": {"formation energy": -0.769, "cohesive energy": 4.98}, "volume_above_measured_percent": 0.5, "magnetic_order": "none", "vCPU_hours": 0.14, "longest_run": "Our DFT code, r²SCAN+rVV10 single point with density of states (4 atoms, 1,734 k-points): 16 s on 4 vCPUs (AMD EPYC)"}, {"method": "SCAN", "program": "VASP 6.6.1", "values": {"formation energy": -0.689}, "volume_above_measured_percent": 1.1, "magnetic_order": "none"}, {"method": "r²SCAN+rVV10, corrected for spin–orbit coupling", "program": "our DFT code", "structure_from": "r²SCAN+rVV10", "spin_orbit_shift_from": {"formation energy": "r²SCAN+rVV10+SOC in our DFT code"}, "values": {"formation energy": -0.758}, "vCPU_hours": 0.053, "longest_run": "Our DFT code, r²SCAN+rVV10+SOC single point with density of states (4 atoms, 1,734 k-points): 12 s on 16 vCPUs (AMD EPYC)"}, {"method": "r²SCAN, corrected for spin–orbit coupling", "program": "our DFT code", "structure_from": "r²SCAN", "spin_orbit_shift_from": {"formation energy": "r²SCAN+SOC in our DFT code"}, "values": {"formation energy": -0.755}, "vCPU_hours": 0.071, "longest_run": "Our DFT code, r²SCAN+SOC single point with density of states (4 atoms, 1,734 k-points): 16 s on 16 vCPUs (AMD EPYC)"}], "hybrid functionals": [{"method": "B3LYP", "program": "our DFT code", "values": {"formation energy": -0.738}, "volume_above_measured_percent": 7.3, "magnetic_order": "ferromagnetic, too faint to trust", "vCPU_hours": 4.1, "longest_run": "Our DFT code, B3LYP relaxation (4 atoms, 324 k-points, spin-polarised, 6 steps): 5.9 min on 16 vCPUs (AMD EPYC)"}, {"method": "HSE06", "program": "our DFT code", "values": {"formation energy": -0.769}, "volume_above_measured_percent": 1.2, "magnetic_order": "ferromagnetic, too faint to trust", "vCPU_hours": 3.4, "longest_run": "Our DFT code, HSE06 relaxation (4 atoms, 324 k-points, spin-polarised, 4 steps): 6.7 min on 16 vCPUs (Intel Xeon)"}, {"method": "HSE06+D3", "program": "our DFT code", "values": {"formation energy": -0.78}, "volume_above_measured_percent": -4.2, "magnetic_order": "ferromagnetic, too faint to trust", "vCPU_hours": 4.8, "longest_run": "Our DFT code, HSE06+D3 relaxation (4 atoms, 324 k-points, spin-polarised, 6 steps): 9.8 min on 16 vCPUs (Intel Xeon)"}, {"method": "HSEsol", "program": "our DFT code", "values": {"formation energy": -0.8}, "volume_above_measured_percent": -1.9, "magnetic_order": "ferromagnetic, too faint to trust", "vCPU_hours": 6.2, "longest_run": "Our DFT code, HSEsol relaxation (4 atoms, 324 k-points, spin-polarised, 6 steps): 8.8 min on 16 vCPUs (Intel Xeon)"}, {"method": "PBE0", "program": "our DFT code", "values": {"formation energy": -0.776}, "volume_above_measured_percent": 1.0, "magnetic_order": "ferromagnetic, too faint to trust", "vCPU_hours": 3.0, "longest_run": "Our DFT code, PBE0 relaxation (4 atoms, 324 k-points, spin-polarised, 5 steps): 4.7 min on 16 vCPUs (AMD EPYC)"}, {"method": "r²SCAN0", "program": "our DFT code", "values": {"formation energy": -0.834}, "volume_above_measured_percent": 0.4, "magnetic_order": "ferromagnetic, too faint to trust", "vCPU_hours": 3.8, "longest_run": "Our DFT code, r²SCAN0 relaxation (4 atoms, 324 k-points, spin-polarised, 5 steps): 5.0 min on 16 vCPUs (AMD EPYC)"}, {"method": "r²SCANh", "program": "our DFT code", "values": {"formation energy": -0.795}, "volume_above_measured_percent": 1.5, "magnetic_order": "ferromagnetic, too faint to trust", "vCPU_hours": 2.5, "longest_run": "Our DFT code, r²SCANh relaxation (4 atoms, 324 k-points, spin-polarised, 4 steps): 2.6 min on 16 vCPUs (AMD EPYC)"}, {"method": "HSE06, corrected for spin–orbit coupling", "program": "our DFT code", "structure_from": "HSE06", "spin_orbit_shift_from": {"formation energy": "r²SCAN+SOC in our DFT code"}, "values": {"formation energy": -0.757}, "vCPU_hours": 0.11, "longest_run": "Our DFT code, r²SCAN+SOC single point with density of states (4 atoms, 1,734 k-points): 25 s on 16 vCPUs (Intel Xeon)"}]}}